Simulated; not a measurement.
{"formula": "Na2Cu(SO4)2·6H2O", "space_group": "P2_1/c", "property": "band gap", "method": {"name": "HSE06, without phonons or spin–orbit coupling", "program": "dft", "known_error": "In our tests on nine magnetic oxides of copper, HSE06's gap was always wider than the measured one, by 1.4 eV on average."}, "notes": ["Excitations within a partly filled d shell can absorb light far below this gap.", "Coordinates of k are in the reciprocal axes of the conventional cell.", "The remaining notes are on the crystal's structure and ground state.", "r²SCAN can choose the wrong magnetic order, or give one to a crystal that really has none."], "caution": "The crystal's structure or ground state is in some doubt; see the notes after the results.", "structure": {"cell": {"a": 5.815, "b": 12.232, "c": 8.727, "beta": 105.58}, "sites": [["Na", "4e", 0.3515, 0.1398, 0.662], ["Cu", "2a", 0, 0, 0], ["H", "4e", 0.0571, 0.2068, 0.8672], ["H", "4e", 0.0686, 0.6297, 0.7698], ["H", "4e", 0.0995, 0.1068, 0.2676], ["H", "4e", 0.3197, 0.646, 0.5405], ["H", "4e", 0.336, 0.074, 0.2228], ["H", "4e", 0.3346, 0.5649, 0.3981], ["S", "4e", 0.2635, 0.64, 0.0868], ["O", "4e", 0.0017, 0.6514, 0.0666], ["O", "4e", 0.0757, 0.1365, 0.8193], ["O", "4e", 0.1686, 0.0963, 0.1776], ["O", "4e", 0.31, 0.6115, 0.9341], ["O", "4e", 0.3024, 0.569, 0.5031], ["O", "4e", 0.3584, 0.5521, 0.2057], ["O", "4e", 0.3855, 0.7435, 0.1488]], "relaxed_in": "r²SCAN", "starting_structure": "a calculated one from the Materials Project"}, "values": {"band_gap_eV": 4.72, "gap_type": "direct", "valence_top_at": "Γ", "conduction_bottom_at": "Γ", "least_direct_gap_eV": 4.72, "sizes_of_the_largest_moments_within_atomic_spheres_μB": {"Cu": 0.8}}, "ground_state": {"method": "r²SCAN", "program": "dft", "energy_above_hull_meV_per_atom": 5, "band_gap_eV": 1.65, "magnetic_order": "ferromagnetic", "kind_of_order_is_decided_in_this_method": false}, "notes_on_the_results": {"notes": ["Both edges belong to the minority spin.", "The conduction bands are as low at the zone-boundary point k = (0.5, 0, 0), to within 0.01 eV.", "The remaining notes are on the crystal's structure and ground state.", "The crystal's relaxation moved far from the starting structure.", "The magnetic order is undecided, since the lowest states are too close to rank with confidence."]}, "run_times": {"this_property": ["HSE06 single point with band energies (62 atoms, 12 k-points, bands at 6 k-points, spin-polarised): 65 s on 32 vCPUs (Intel Xeon)."]}}